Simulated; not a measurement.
{"formula": "C20H22B2N2O14", "space_group": "P-1", "property": "band gap", "method": {"name": "HSE06, without phonons or spin–orbit coupling, but for the values that name the coupling", "program": "dft", "known_error": ""}, "notes": ["Coordinates of k are in the reciprocal axes of the conventional cell."], "structure": {"cell": {"a": 3.545, "b": 10.158, "c": 15.127, "alpha": 103.14, "beta": 90.65, "gamma": 99.06}, "sites": [["C", "2i", 0.0014, 0.0345, 0.3202], ["C", "2i", 0.0167, 0.6304, 0.0495], ["C", "2i", 0.0527, 0.3071, 0.4037], ["C", "2i", 0.0913, 0.7435, 0.6845], ["C", "2i", 0.1126, 0.399, 0.0414], ["C", "2i", 0.129, 0.5352, 0.0933], ["C", "2i", 0.1494, 0.0807, 0.4087], ["C", "2i", 0.1756, 0.2188, 0.4526], ["C", "2i", 0.2245, 0.2762, 0.0702], ["C", "2i", 0.2551, 0.5945, 0.1929], ["H", "2i", 0.0281, 0.0712, 0.7177], ["H", "2i", 0.0324, 0.7345, 0.089], ["H", "2i", 0.0672, 0.4152, 0.4339], ["H", "2i", 0.1922, 0.6813, 0.7258], ["H", "2i", 0.2455, 0.9173, 0.79], ["H", "2i", 0.2445, 0.0076, 0.4423], ["H", "2i", 0.3875, 0.3969, 0.191], ["H", "2i", 0.3742, 0.0517, 0.0875], ["H", "2i", 0.4098, 0.4366, 0.6556], ["H", "2i", 0.3865, 0.065, 0.9213], ["H", "2i", 0.4073, 0.7677, 0.3404], ["B", "2i", 0.3334, 0.2765, 0.5547], ["O", "2i", 0.1729, 0.163, 0.0169], ["O", "2i", 0.228, 0.7147, 0.2278], ["O", "2i", 0.2974, 0.4079, 0.5932], ["O", "2i", 0.3792, 0.2911, 0.1505], ["O", "2i", 0.3884, 0.5167, 0.2375], ["O", "2i", 0.4901, -0.0021, 0.1229], ["O", "2i", 0.4962, 0.1923, 0.596], ["N", "2i", 0.1146, 0.8771, 0.7237]], "relaxed_in": "r²SCAN+rVV10", "starting_structure": "a measured one from the Crystallography Open Database"}, "values": {"band_gap_eV": 3.63, "gap_type": "indirect", "valence_top_at": "zone-boundary point k = (0, 0, 0.5)", "conduction_bottom_at": "zone-boundary point k = (0.5, −0.5, 0)", "least_direct_gap_eV": 3.95, "least_direct_gap_at": "zone-boundary point k = (0, 0.5, −0.5)", "band_gap_with_spin_orbit_eV": 3.63}, "ground_state": {"method": "r²SCAN+rVV10", "program": "dft", "energy_above_hull_meV_per_atom": 185, "band_gap_eV": 2.92, "magnetic_order": "none"}, "notes_on_the_results": {"notes": ["Spin–orbit coupling doesn't change the gap in r²SCAN on this structure, and so is taken not to change HSE06's.", "The remaining notes are on the crystal's structure and ground state.", "Its volume ends 5% smaller than in the measured structure from which it began. The calculation leaves out thermal and zero-point expansion."]}, "run_times": {"this_property": ["HSE06 single point with band energies (60 atoms, 24 k-points, bands at 4 k-points): 34 s on 32 vCPUs (Intel Xeon).", "r²SCAN single point, 2 runs (60 atoms): 5 s (20 k-points) and 12 s (84 k-points) on 16 vCPUs (AMD EPYC).", "r²SCAN single point with band energies, 2 runs (60 atoms, 20 k-points): 7 s (bands at 21 k-points) and 14 s (bands at 69 k-points) on 16 vCPUs (AMD EPYC).", "r²SCAN+SOC single point with band energies (60 atoms, 20 k-points, with a search for the band edges over many further k-points): 19 s on 16 vCPUs (AMD EPYC).", "Together these used 33 vCPU-minutes.", "Of these, the runs added for a study of the band edges with spin–orbit coupling (methods run: r²SCAN, r²SCAN+SOC) used 15 vCPU-minutes.", "A calculation may also rest on runs that weren't added for it."]}}